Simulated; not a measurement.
{"formula": "BaPdO3", "space_group": "P6_3cm", "property": "large polarons", "method": {"name": "r²SCAN, by Fröhlich's model and Feynman's solution of it, from the band masses, the Born charges and the vibrations at Γ", "program": "dft", "known_error": "In our tests on six simple semiconductors and halides, the electrons' coupling lay within 20% of the value that follows from measurements in five (listed by Devreese, arXiv:cond-mat/0004497) and was half of it in CuCl (whose measured phonon we took from memory), and holes, edges of d or f bands and compounds of Pb, Bi or Po weren't tested."}, "notes": ["Masses are in electron masses, at the polar phonons' energy from each band edge, and α is the Fröhlich coupling. The model leaves out short-range forces, which can trap a carrier whatever its α.", "Here k is in the reciprocal vectors of the cell that is given.", "The remaining notes are on the crystal's structure and ground state.", "In our tests on compounds of Rh, Ir, Pd, Pt or Au with oxygen or a halogen, the gap in r²SCAN was typically 30 to 50% narrower than HSE06's, which may itself be too wide."], "values": {"electron_frohlich_coupling": 3.41, "electron_polaron_binding_meV": 125, "electron_polaron_mass_m_e": 4.1, "hole_frohlich_coupling": 5.74, "hole_polaron_binding_meV": null, "hole_polaron_mass_m_e": null, "mean_longitudinal_polar_phonon_meV": 35}, "structure": {"cell": {"a": 9.858, "c": 5.367}, "sites": [["Ba", "6c", 0.3343, 0, 0], ["Pd", "2a", 0, 0, 0.1353], ["Pd", "4b", "1/3", "2/3", 0.3542], ["O", "6c", 0.1528, 0, 0.3833], ["O", "12d", 0.1809, 0.5138, 0.6063]], "relaxed_in": "r²SCAN", "starting_structure": "a guess, made by putting other elements into another crystal's structure, and relaxing or resizing it with learned potentials"}, "ground_state": {"method": "r²SCAN", "program": "dft", "energy_above_hull_meV_per_atom": 0, "magnetic_order": "none"}, "notes_on_the_results": {"notes": ["ε∞ is 5.36 and ε₀ is 14.3, and 1/ε∞ − 1/ε₀, as a mean over directions, is 0.121. The longitudinal polar modes that screen most lie between 17 and 76 meV. One mean stands for them only roughly.", "Electrons, at a point near k = (0.5, 0, 0.43): the conductivity mass is 1.9, and α uses ⟨√m⟩² = 1.7. Summed over the polar modes, α is 3.41, and with a mean phonon of 35 meV the length √(ħ/2mω) is 8.0 Å. The polaron is bound by 125 meV, and its mass is 4.1. Another valley at M, 0.14 eV further from the gap, is left out.", "Holes, at K: the conductivity mass is 3.8, and α uses ⟨√m⟩² = 4.6, over 3 bands. Summed over the polar modes, α is 5.74, and with a mean phonon of 35 meV the length √(ħ/2mω) is 4.9 Å. The polaron is bound by 221 meV, and its mass is 33. With the band's anisotropy, the coupling adds to the polaron's mass, to first order, as α = 7.55 would in a round band. The bands' mixing, which is left out, would make the polaron heavier. By direction and band, the masses run from about 1.7 to 26 or more, so one mass stands for them only roughly. The polaron's binding and mass count as no value, since so strongly coupled a carrier may well trap itself and hop, which a large polaron's model doesn't describe.", "Each band within 0.12 eV of an edge is calculated out to 0.4 Å⁻¹ from it, and interpolated smoothly between the calculated directions. The conductivity mass is from the carriers' mean squared speed in those bands, by Boltzmann's weights. Their kT is set to two fifths of the phonons' energy, so that a parabolic band's current would be carried at that energy.", "For the coupling and the range of masses, a band is taken as a parabola in each direction, which understates α and the polaron's mass where it flattens further out. Where it doesn't reach the phonons' energy, the parabola is fitted where it comes nearest to that, and is rough. In the coupling, a split-off band counts by its Boltzmann factor at 300 K, or is left out if it's over 0.04 eV away and flat in some direction. A polaron's mass is the conductivity mass times the factor that Feynman's whole solution gives for the ellipsoid that best fits its band."]}, "run_times": {"this_property": ["r²SCAN DFPT Γ-point phonons, permittivity and Born charges with their ground state (30 atoms, 45 k-points, further k-points of its own for the field's response): 4.1 min on 16 vCPUs (Intel Xeon).", "r²SCAN single point with band energies, 4 runs (30 atoms, 45 k-points): from 24 s (bands at 15 k-points) to 98 s (bands at 105 k-points) on 16 vCPUs (Intel Xeon), summing to 3.0 min.", "r²SCAN single point with band energies, 2 runs (30 atoms, 45 k-points, bands at 1 k-point): 42 to 64 s each on 4 vCPUs (Intel Xeon).", "r²SCAN single point with band energies (30 atoms, 45 k-points, bands at 169 k-points): 12 min on 4 vCPUs (Intel Xeon).", "Together these used 2.9 vCPU-hours."]}}